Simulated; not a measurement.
{"property": "XPS core-level shifts at a defect", "host": "monoclinic HfO₂", "formula": "HfO2", "space_group": "P2_1/c", "defect": "a vacancy of Hf", "symbol": "v_Hf(-4)", "charge": -4, "series": ["Core-level shifts of the host's atoms around native defects in monoclinic HfO₂"], "method": "Every value is calculated by DFT, and not measured, in the plane-wave PAW program VASP 6.6.1. The cell has 144 sites, on a lattice from r²SCAN in our DFT code, with one mean-value k-point, a cutoff of 410 eV and the PAW files Hf_sv_GW and O. The start is the lowest state of this charge in an earlier search of many sites, shapes and spins, in r²SCAN and HSE06. Its relaxation is in the meta-GGA r²SCAN, as a closed shell. That state's bonds, charges and core levels are used to choose at most three atoms, within 5.5 Å of the defect. On that structure, r²SCAN, the screened hybrid HSE06 and the GGA PBEsol give each one's binding energy as the difference of two total energies (ΔSCF), without and with a whole core hole. Its electron leaves the cell, the valence electrons relax, and the atoms and the other core electrons are held. The hole has no spin, and there is no spin–orbit coupling. Such an energy holds a constant of the PAW file, so only its shift is given, from a reference in the same supercell. Our own code aligns each cell with the perfect one by its far atoms' core levels, and takes out the potential of a charged defect's images, as Kumagai and Oba's point charges (Phys. Rev. B 89, 195205) in the crystal's calculated static permittivity. Bader charges are from critic2, with the smooth valence density summed in the whole density's basins, so they can differ from all-electron ones. The warm-ups start from neutral atoms' density, which in a charged cell draws a harmless warning from VASP's mixer (BRMIX).", "definitions": "A positive shift is to a higher binding energy. It's that between two peaks of one sample, with one Fermi level, in the limit of few defects. A defect that moves the Fermi level also moves all the peaks together, which isn't counted. A charged defect's own potential is counted, with no screening by free carriers or by a nearby defect of the other sign. The initial-state part is from the Kohn–Sham core level in the ground state, and the screening part is the rest, which is negative where the electrons screen the hole better than at the reference. The final state is the one that an SCF with a closed shell reached, and there are no satellites, widths or intensities. Few atoms lie beside a dilute defect, so a shift doesn't show that its peak could be seen. A small v is a vacancy.", "lab_check": "This method missed its lab check, whose mark was a mean miss of 25%. On 36 shifts of a host's atom with one or two known bonds changed, r²SCAN's mean miss was 0.63 eV, or 56% of the measured shifts' mean size (59% in HSE06 and 52% in PBEsol). Of the 34 that were measured at 0.3 eV or more, it gave 33 the right sign and 1 almost no shift, but it gave the smaller shift of Si–H in silicon the wrong sign. All are lines of O, C, Si, Ge or As, so no metal's line was checked, and none was measured at a lone defect in a bulk crystal. They are of the same bond at a surface, at an interface or in a film, where its strain, screening and charge differ. Our shift was too large in 13 of the 14 where our defect was charged (mostly O–H), and too small in 15 of the 22 where it was neutral. On 6 shifts between two forms of a guest, mostly in heavily doped or implanted samples, r²SCAN's mean miss was 2.55 eV (89%), with every sign right. Most of that miss is from two shifts in SiO₂ between forms of opposite charge, which it made about 2.5 times too large.", "known_error": "In our tests in r²SCAN, a cell about twice as large moved 35 shifts at 16 charged defects by a mean 0.02 eV (1.5% of their mean size) and at most 0.08, and 12 shifts at 6 neutral ones by a mean 0.04 eV (6%) and at most 0.15, at a deep defect in silicon. A cutoff of 600 eV with harder PAW files for the light elements moved 20 shifts by a mean 0.01 eV (0.7%). Like atoms' core levels in the perfect cells differ by up to 0.04 eV, and mostly by under 0.01, so a shift of under 0.1 eV means little. Searching 61 defects again, with three times the random moves, found a lower state at 7 of their 183 stable charges (4%).", "notes": ["In our tests on a few gas molecules, this PAW file for Hf, with its frozen core, made Hf 4f shifts from the HfO₂ molecule's line about 0.3 eV (19%) larger than all-electron ΔSCF's in PySCF."], "lines": [{"line": "O 1s", "atom": "O1", "which": "the O whose bonds the defect changes most, or one of several such, which is on or near a site of its own, 2.1 Å from the nearest part of the defect", "neighbours_in_r²SCAN": "2 Hf at 1.93 to 1.99 Å", "Bader_charge_in_r²SCAN_e": -1.2, "against": "the line of O on the same kind of site in the perfect crystal", "shift_eV": {"r²SCAN": -1.8, "HSE06": -1.86, "PBEsol": -1.74}, "shift_from_the_mean_line_of_all_its_sites_eV": {"r²SCAN": -2.05, "HSE06": -2.12, "PBEsol": -1.98}, "agreement_between_methods": "The three methods agree on the sign. They span 0.12 eV, or 7% of their mean size.", "parts_in_r²SCAN_eV": {"initial_state": -1.68, "screening": -0.12}, "alignment_and_images_included_in_r²SCAN_eV": -0.9, "reference_sites_in_r²SCAN": [{"share": 0.5, "neighbours": "4 Hf at 2.14 to 2.25 Å", "Bader_charge_e": -1.35, "shift_from_the_mean_eV": 0.24}, {"is_this_atom's": true, "share": 0.5, "neighbours": "3 Hf at 2.04 to 2.14 Å", "Bader_charge_e": -1.29, "shift_from_the_mean_eV": -0.24}]}, {"line": "Hf 4f", "atom": "Hf8", "which": "of the Hf at and around the defect, the one with the largest initial-state shift, which is on or near a site of its own, 3.1 Å from the nearest part of the defect", "neighbours_in_r²SCAN": "7 O at 1.93 to 2.41 Å", "Bader_charge_in_r²SCAN_e": 2.61, "against": "the line of Hf in the perfect crystal", "shift_eV": {"r²SCAN": -1.2, "HSE06": -1.23, "PBEsol": -1.16}, "agreement_between_methods": "The three methods agree on the sign. They span 0.07 eV, or 6% of their mean size.", "parts_in_r²SCAN_eV": {"initial_state": -1.2, "screening": 0.0}, "alignment_and_images_included_in_r²SCAN_eV": -0.88, "reference_sites_in_r²SCAN": [{"neighbours": "7 O at 2.04 to 2.25 Å", "Bader_charge_e": 2.65}]}], "structure_in_r²SCAN": {"shape": "A 7-fold site of Hf is empty.", "largest_force_eV_per_Å": 0.02, "triplet_above_the_closed_shell_at_this_structure_and_k_point_eV": 4.58, "nearest_and_most_shifted_atoms": {"columns": "atom, x, y and z (Å from the defect's middle), Bader charge (e), and initial-state shift (eV; Hf 4f and O 1s) from its own site in the perfect crystal, or for one of the defect's own atoms from its reference", "rows": ["O1 1.165 -1.651 -0.708 -1.20 -1.68", "O2 1.850 1.117 0.281 -1.19 -1.62", "O3 -0.734 1.589 -1.566 -1.27 -1.50", "O4 0.701 -0.644 2.164 -1.22 -1.49", "O5 -1.224 1.693 1.263 -1.27 -1.33", "O6 -1.784 -1.249 1.142 -1.30 -1.53", "O7 -1.291 -1.160 -1.779 -1.30 -1.48", "Hf8 2.311 0.419 2.068 +2.61 -1.20", "Hf9 0.439 -2.096 -2.507 +2.62 -1.04", "Hf10 -2.146 -2.497 -0.417 +2.65 -0.89", "Hf11 -2.167 2.531 -0.437 +2.64 -0.87", "Hf12 -2.581 0.414 2.130 +2.65 -0.88", "Hf13 -0.464 -2.125 2.592 +2.61 -1.08", "Hf14 -1.759 0.421 -3.011 +2.63 -0.88", "O15 -3.424 1.069 0.275 -1.29 -0.81", "O16 1.287 1.997 2.887 -1.30 -0.77"]}, "primitive_cell_Å": ["5.1136 0.0000 -0.0068", "0.0000 5.1816 0.0000", "-0.8647 0.0000 5.2237"], "supercell_matrix": [[-1, 2, -1], [1, 2, 1], [2, -1, -1]], "nearest_image_Å": 12.4}, "run_times": ["r²SCAN relaxation in VASP, with core levels and a triplet's single point (143 atoms): 975 s on 16 vCPUs (AMD EPYC).", "r²SCAN relaxation of the perfect cell in VASP, with core levels and Bader charges (144 atoms): 341 s on 16 vCPUs (AMD EPYC).", "r²SCAN single point in VASP, and its Bader charges in critic2, 2 runs (143 to 144 atoms): 180 to 274 s each on 16 vCPUs (AMD EPYC).", "r²SCAN single points without a core hole and with each, in VASP, from a semilocal warm-up, 3 runs (143 to 144 atoms): 580 to 1,050 s each on 16 vCPUs (AMD EPYC).", "HSE06 single point without a core hole, in VASP, from a semilocal warm-up, 2 runs (143 to 144 atoms): 1,096 to 2,176 s each on 16 vCPUs (AMD EPYC, Intel Xeon).", "HSE06 single point with a core hole, in VASP, from a semilocal warm-up, 5 runs (143 to 144 atoms): 1,254 to 1,697 s each on 16 vCPUs (AMD EPYC, Intel Xeon).", "PBEsol single points without a core hole and with each, in VASP, from a semilocal warm-up, 3 runs (143 to 144 atoms): 370 to 549 s each on 16 vCPUs (AMD EPYC).", "PBEsol single point without a core hole, in VASP, from a semilocal warm-up (144 atoms): 222 s on 16 vCPUs (AMD EPYC)."]}